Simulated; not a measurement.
{"subject": "A step of wet etching: the Si–N bond of Si(NH₂)₂(OH)–N(SiH₃)₂, attacked in water by HF, with 3 further water molecules", "context": "The cluster is a free molecule that stands for one site of silicon nitride, with no lattice to hold it. The etchant is met in dilute HF. Clusters and etchants are crossed systematically, so this needn't be a workable etch, and one step's rate isn't a film's etch rate.", "cluster_smiles": "N[Si:1](N)(O)[N:2]([SiH3])[SiH3]", "etchant_smiles": "[FH:3]", "numbered_atoms": "1 is the centre, 2 leaves it, and 3 or an atom like it attacks. Protons on N, O, S and halogens are free to move, so the names are of the starting forms.", "total_charge": 0, "method": {"search": "A learned potential (OrbMol-v2), with a correction for the solvent that we fitted to DFT, searched at random for the complexes, intermediates and saddles, with protons passing directly or by way of the other molecules. It kept only paths on which the named etchant breaks the named bond, though a water may bind the centre too, and which leave the cluster's other bonds whole. So an attack by another of the molecules, on another bond or on a capping group may be faster. Most of that search ran on a quicker network that we taught to copy the potential, which then refined the lowest. All structures are closed shells, so no path by way of radicals, or of the solid's own electrons and holes, was searched.", "structures_and_vibrations": "B3LYP-D4 in PySCF, in a C-PCM continuum of water with SMD's radii (but at least 2 Å for metals), then converged the lowest candidates, followed each saddle downhill to both its ends by relaxations in short steps, and gave the vibrations, by differences of its forces. Its basis is def2-SVP on H to F, and def2-TZVP on heavier atoms without the main groups' f functions, with diffuse functions on N, chalcogens and halogens. Every structure, vibration and energy here is from DFT or beyond. ", "energies": "Final energies are single points by PySCF, in the def2-TZVPD basis with density fitting, in SMD's continuum of water at 25 °C, with SMD18's radii for Br and I and at least 2 Å for each metal. Elements past Kr have def2's scalar-relativistic core potentials, and there is no other relativity, no spin–orbit coupling and no counterpoise correction. The second continuum is C-PCM, with 1.2 times the van der Waals radii (1.32 Å for H, and at least 2.4 Å for metals) and no surface tensions. The values in a vacuum are on the same structures. There most ions with two or more negative charges don't bind their last electrons, which only the basis holds in. CCSD(T) is a composite estimate of its basis limit in a vacuum, with ωB97M-V's solvation energy added: Hartree–Fock in quadruple zeta, MP2's correlation extrapolated from triple and quadruple zeta (both by PySCF), and Psi4's DLPNO-CCSD(T) less its local MP2 in triple zeta, with its normal cut-offs, but for a tight one on pairs and looser ones on triples. The bases are jun-cc-pV(n+d)Z for H, B to F and Al to Cl, cc-pwCVnZ for the d block, and aug-cc-pwCVnZ less its highest diffuse shell for the heavier p block, with core potentials from Cu on. The d block's outer cores and the heavier p block's d shells are correlated, and other cores are frozen. On 14 small reactions of ours, the local approximation was 0.014 eV (0.6% of their mean size) from canonical CCSD(T) on average, and at most 0.04 eV (3%), and bound every complex a little too weakly.", "charges_and_bond_orders": "Charges, Wiberg's bond orders (both in intrinsic atomic orbitals) and frontier levels are ωB97M-V's in SMD. Atoms are numbered by their lines in that point's own structure, and angles are in degrees.", "free_energies": "A free energy adds to each method's energy the zero-point and thermal terms of a rigid rotor and harmonic oscillator, with Grimme's free-rotor entropy for soft modes, at 1 mol/L. Each state is the lowest arrangement that was found for it, with no symmetry number or entropy of conformers, so values are for one bond. Changes of conformer and of hydrogen bonds, the moves of protons away from an intermediate's centre or within the reactants' and products' complexes, and a metal's uptake of water are all taken to be fast.", "barriers_and_rates": "The barrier is the largest rise in free energy along the path, from the separate reactants, their complex, or any intermediate that is reached before that rise's top. B3LYP-D4, with estimated thermal terms, judges which minima off the path are so reached. But where such a minimum seemed deep enough to raise the barrier, and its way in lay within about 30 kJ/mol of that top, ωB97M-V at 25 °C settles it for all methods. Every method's barrier is along the path that is lowest by ωB97M-V, which needn't be its own lowest. Rates are Eyring's, with no tunnelling or recrossing. The continuum is that of pure water at 25 °C at every temperature, which is a rough stand-in for a hot or concentrated bath, and its own entropy is counted in the energy. Bringing molecules together costs a gas's entropy here, so a barrier from the separate reactants probably grows too fast with temperature, by roughly 15 kJ/mol in 100 K, and these rates give no reliable activation energy."}, "known_errors": "These calculations missed their check against measurements, in every method. On 31 measured rates of molecules in water, ωB97M-V's barriers are 13 kJ/mol (17%) off on average, which is over a hundredfold in rate. It orders 49 of 53 clearly different pairs of molecules' rates rightly, but its differences are about as far off as the measured ones are large. Against 19 etch rates of Si, Ge and their compounds, each taken as one site's barrier, it's 27 kJ/mol (30%) off, and orders only 16 of 21 clear pairs rightly, so it doesn't predict selectivities. Its 22 activation energies are 30 kJ/mol (51%) too low on average. No molecule tested an oxidation, fluoride's attack on Si, or any bond of Si or Ge but Si–O, and nothing tested HfO₂, ZrO₂, a low-k film or any III–V compound but AlN. For Si–N bonds, ωB97M-V's barriers are 38 kJ/mol (40%) too low on average against six etch rates of silicon nitride, and they wrongly make it faster than silica in dilute HF. In our own tests, three new searches in place of the one, with an earlier and less thorough way of following them up, moved 102 barriers by 4 kJ/mol (6%) on average, 13 of them by over 10, and by at most 26. Converging and vibrating the structures again in a triple-zeta basis on every atom moved 21 smaller cases' barriers by 1.2 kJ/mol (1.4%) on average, and by at most 4. The forces leave out the grid's response. Adding it, on a finer grid, moved 34 structures' free energies by 0.3 kJ/mol on average (0.4% of a typical barrier), and by at most 3.", "separate_reactants": {"about": "The zero of every level is the cluster alone at 1 mol/L, and the etchant together with its waters at 1 mol/L, each in the continuum.", "cluster": {"centre": "Si2", "centre's_charge": 1.79, "centre's_neighbours": [{"atoms": "Si2–N5", "group": "N(Si)(Si), which leaves", "length_ang": 1.739, "bond_order": 0.7, "charge": -1.34, "hydrogen_bonds_accepted": 0}, {"atoms": "Si2–N1", "group": "NH₂", "length_ang": 1.707, "bond_order": 0.82, "charge": -1.05, "hydrogen_bonds_accepted": 0, "angle_from_the_leaving_atom": 119}, {"atoms": "Si2–N3", "group": "NH₂", "length_ang": 1.704, "bond_order": 0.83, "charge": -1.05, "hydrogen_bonds_accepted": 0, "angle_from_the_leaving_atom": 107}, {"atoms": "Si2–O4", "group": "OH", "length_ang": 1.661, "bond_order": 0.71, "charge": -0.91, "hydrogen_bonds_accepted": 0, "angle_from_the_leaving_atom": 101}], "highest_filled_eV": -9.498, "lowest_empty_eV": 0.801}, "etchant_with_its_waters": {"molecules": "HF + 3 H₂O", "highest_filled_eV": -11.694}}, "mechanism": "associative: the centre takes a new group, and the bond breaks afterwards", "lowest_path_found": [{"point": "the reactants' complex", "molecules": "Si₃H₁₂N₃O⁺ + F⁻ + 3 H₂O", "free_energy_at_25_C_kJ_per_mol": {"ωB97M-V": -1.4, "PBE0-D3(BJ)": -10.0, "r²SCAN-D4": -9.5, "LC-ωPBE-D3(BJ)": -7.0, "ωB97M-V in C-PCM": 3.5}, "energy_without_thermal_terms_by_ωB97M-V_kJ_per_mol": -63.1, "centre": "Si2", "centre's_charge": 1.81, "centre's_neighbours": [{"atoms": "Si2–N5", "group": "N(Si)(Si), which leaves", "length_ang": 1.715, "bond_order": 0.77, "charge": -1.34, "hydrogen_bonds_accepted": 0}, {"atoms": "Si2–N1", "group": "NH₃", "length_ang": 1.826, "bond_order": 0.56, "charge": -0.81, "hydrogen_bonds_accepted": 0, "angle_from_the_leaving_atom": 109}, {"atoms": "Si2–N3", "group": "NH₂", "length_ang": 1.689, "bond_order": 0.87, "charge": -1.04, "hydrogen_bonds_accepted": 0, "angle_from_the_leaving_atom": 110}, {"atoms": "Si2–O4", "group": "OH", "length_ang": 1.614, "bond_order": 0.82, "charge": -0.94, "hydrogen_bonds_accepted": 0, "angle_from_the_leaving_atom": 111}]}, {"point": "saddle 1", "what": "Between the two ends of its descents, Si2–F8 forms.", "unstable_mode_per_cm": "75i", "that_mode_mostly_changes": ["Si2–F8"], "free_energy_at_25_C_kJ_per_mol": {"ωB97M-V": 13.7, "PBE0-D3(BJ)": 17.0, "r²SCAN-D4": 9.7, "LC-ωPBE-D3(BJ)": 11.9, "ωB97M-V in C-PCM": 25.9}, "energy_without_thermal_terms_by_ωB97M-V_kJ_per_mol": -46.6, "centre": "Si2", "centre's_charge": 1.8, "centre's_neighbours": [{"atoms": "Si2–N5", "group": "N(Si)(Si), which leaves", "length_ang": 1.712, "bond_order": 0.75, "charge": -1.33, "hydrogen_bonds_accepted": 0}, {"atoms": "Si2–N1", "group": "NH₃", "length_ang": 1.871, "bond_order": 0.52, "charge": -0.77, "hydrogen_bonds_accepted": 0, "angle_from_the_leaving_atom": 104}, {"atoms": "Si2–N3", "group": "NH₂", "length_ang": 1.685, "bond_order": 0.88, "charge": -1.03, "hydrogen_bonds_accepted": 0, "angle_from_the_leaving_atom": 115}, {"atoms": "Si2–O4", "group": "OH", "length_ang": 1.624, "bond_order": 0.81, "charge": -0.91, "hydrogen_bonds_accepted": 0, "angle_from_the_leaving_atom": 113}, {"atoms": "Si2–F8", "group": "F", "length_ang": 2.666, "bond_order": 0.09, "charge": -0.65, "hydrogen_bonds_accepted": 3, "angle_from_the_leaving_atom": 82}]}, {"point": "intermediate 1", "what": "an adduct", "molecules": "Si₃H₁₂N₃OF + 3 H₂O", "free_energy_at_25_C_kJ_per_mol": {"ωB97M-V": -31.1, "PBE0-D3(BJ)": -29.1, "r²SCAN-D4": -32.7, "LC-ωPBE-D3(BJ)": -30.9, "ωB97M-V in C-PCM": -26.0}, "energy_without_thermal_terms_by_ωB97M-V_kJ_per_mol": -103.1, "centre": "Si2", "centre's_charge": 1.81, "centre's_neighbours": [{"atoms": "Si2–N5", "group": "N(Si)(Si), which leaves", "length_ang": 1.763, "bond_order": 0.66, "charge": -1.34, "hydrogen_bonds_accepted": 0}, {"atoms": "Si2–N1", "group": "NH₃", "length_ang": 2.0, "bond_order": 0.41, "charge": -0.77, "hydrogen_bonds_accepted": 0, "angle_from_the_leaving_atom": 91}, {"atoms": "Si2–N3", "group": "NH₂", "length_ang": 1.728, "bond_order": 0.79, "charge": -1.0, "hydrogen_bonds_accepted": 1, "angle_from_the_leaving_atom": 119}, {"atoms": "Si2–O4", "group": "OH", "length_ang": 1.686, "bond_order": 0.69, "charge": -0.86, "hydrogen_bonds_accepted": 1, "angle_from_the_leaving_atom": 113}, {"atoms": "Si2–F8", "group": "F", "length_ang": 1.714, "bond_order": 0.5, "charge": -0.65, "hydrogen_bonds_accepted": 0, "angle_from_the_leaving_atom": 96}]}, {"point": "saddle 2", "what": "Between the two ends of its descents, H24 moves from O9 to N3.", "unstable_mode_per_cm": "1006i", "that_mode_mostly_changes": ["O9–H24", "N3–H24"], "free_energy_at_25_C_kJ_per_mol": {"ωB97M-V": 8.8, "PBE0-D3(BJ)": 1.2, "r²SCAN-D4": -8.7, "LC-ωPBE-D3(BJ)": 4.4, "ωB97M-V in C-PCM": 14.4}, "energy_without_thermal_terms_by_ωB97M-V_kJ_per_mol": -54.8, "centre": "Si2", "centre's_charge": 1.83, "centre's_neighbours": [{"atoms": "Si2–N5", "group": "N(Si)(Si), which leaves", "length_ang": 1.754, "bond_order": 0.67, "charge": -1.34, "hydrogen_bonds_accepted": 0}, {"atoms": "Si2–N1", "group": "NH₃", "length_ang": 1.999, "bond_order": 0.42, "charge": -0.75, "hydrogen_bonds_accepted": 0, "angle_from_the_leaving_atom": 92}, {"atoms": "Si2–N3", "group": "NH₂", "length_ang": 1.85, "bond_order": 0.58, "charge": -0.88, "hydrogen_bonds_accepted": 1, "angle_from_the_leaving_atom": 99}, {"atoms": "Si2–O4", "group": "OH", "length_ang": 1.651, "bond_order": 0.77, "charge": -0.92, "hydrogen_bonds_accepted": 0, "angle_from_the_leaving_atom": 116}, {"atoms": "Si2–F8", "group": "F", "length_ang": 1.661, "bond_order": 0.56, "charge": -0.59, "hydrogen_bonds_accepted": 0, "angle_from_the_leaving_atom": 112}], "other_changing_bonds": [{"atoms": "N3–H24", "length_ang": 1.287, "bond_order": 0.45}, {"atoms": "O9–H24", "length_ang": 1.229, "bond_order": 0.42}]}, {"point": "intermediate 2", "what": "an adduct", "molecules": "Si₃H₁₃N₃OF⁺ + OH⁻ + 2 H₂O", "free_energy_at_25_C_kJ_per_mol": {"ωB97M-V": 8.2, "PBE0-D3(BJ)": 1.6, "r²SCAN-D4": -7.0, "LC-ωPBE-D3(BJ)": 3.3, "ωB97M-V in C-PCM": 17.9}, "energy_without_thermal_terms_by_ωB97M-V_kJ_per_mol": -64.0, "centre": "Si2", "centre's_charge": 1.84, "centre's_neighbours": [{"atoms": "Si2–N5", "group": "N(Si)(Si), which leaves", "length_ang": 1.744, "bond_order": 0.69, "charge": -1.35, "hydrogen_bonds_accepted": 0}, {"atoms": "Si2–N1", "group": "NH₃", "length_ang": 1.964, "bond_order": 0.44, "charge": -0.76, "hydrogen_bonds_accepted": 0, "angle_from_the_leaving_atom": 93}, {"atoms": "Si2–N3", "group": "NH₃", "length_ang": 1.922, "bond_order": 0.49, "charge": -0.78, "hydrogen_bonds_accepted": 0, "angle_from_the_leaving_atom": 95}, {"atoms": "Si2–O4", "group": "OH", "length_ang": 1.634, "bond_order": 0.8, "charge": -0.92, "hydrogen_bonds_accepted": 0, "angle_from_the_leaving_atom": 118}, {"atoms": "Si2–F8", "group": "F", "length_ang": 1.649, "bond_order": 0.58, "charge": -0.58, "hydrogen_bonds_accepted": 1, "angle_from_the_leaving_atom": 114}]}, {"point": "saddle 3", "what": "Between the two ends of its descents, Si2–O11 forms and H29 moves from O11 to O9.", "unstable_mode_per_cm": "59i", "that_mode_mostly_changes": ["Si2–O11"], "free_energy_at_25_C_kJ_per_mol": {"ωB97M-V": 18.9, "PBE0-D3(BJ)": 19.1, "r²SCAN-D4": 6.6, "LC-ωPBE-D3(BJ)": 18.2, "ωB97M-V in C-PCM": 23.5}, "energy_without_thermal_terms_by_ωB97M-V_kJ_per_mol": -59.8, "centre": "Si2", "centre's_charge": 1.83, "centre's_neighbours": [{"atoms": "Si2–N5", "group": "N(Si)(Si), which leaves", "length_ang": 1.748, "bond_order": 0.69, "charge": -1.34, "hydrogen_bonds_accepted": 0}, {"atoms": "Si2–N1", "group": "NH₃", "length_ang": 1.929, "bond_order": 0.47, "charge": -0.75, "hydrogen_bonds_accepted": 0, "angle_from_the_leaving_atom": 99}, {"atoms": "Si2–N3", "group": "NH₃", "length_ang": 1.908, "bond_order": 0.51, "charge": -0.78, "hydrogen_bonds_accepted": 0, "angle_from_the_leaving_atom": 100}, {"atoms": "Si2–O4", "group": "OH", "length_ang": 1.66, "bond_order": 0.73, "charge": -0.93, "hydrogen_bonds_accepted": 0, "angle_from_the_leaving_atom": 107}, {"atoms": "Si2–F8", "group": "F", "length_ang": 1.67, "bond_order": 0.54, "charge": -0.6, "hydrogen_bonds_accepted": 0, "angle_from_the_leaving_atom": 102}, {"atoms": "Si2–O11", "group": "OH₂", "length_ang": 2.817, "bond_order": 0.09, "charge": -0.83, "hydrogen_bonds_accepted": 0, "angle_from_the_leaving_atom": 173}]}, {"point": "intermediate 3", "what": "an adduct", "molecules": "Si₃H₁₄N₃O₂F + 2 H₂O", "free_energy_at_25_C_kJ_per_mol": {"ωB97M-V": -65.1, "PBE0-D3(BJ)": -57.1, "r²SCAN-D4": -67.6, "LC-ωPBE-D3(BJ)": -65.7, "ωB97M-V in C-PCM": -57.8}, "energy_without_thermal_terms_by_ωB97M-V_kJ_per_mol": -148.9, "centre": "Si2", "centre's_charge": 1.79, "centre's_neighbours": [{"atoms": "Si2–N5", "group": "N(Si)(Si), which leaves", "length_ang": 1.836, "bond_order": 0.59, "charge": -1.32, "hydrogen_bonds_accepted": 0}, {"atoms": "Si2–N1", "group": "NH₃", "length_ang": 1.967, "bond_order": 0.43, "charge": -0.74, "hydrogen_bonds_accepted": 0, "angle_from_the_leaving_atom": 90}, {"atoms": "Si2–N3", "group": "NH₃", "length_ang": 1.977, "bond_order": 0.43, "charge": -0.75, "hydrogen_bonds_accepted": 0, "angle_from_the_leaving_atom": 90}, {"atoms": "Si2–O4", "group": "OH", "length_ang": 1.737, "bond_order": 0.57, "charge": -0.89, "hydrogen_bonds_accepted": 1, "angle_from_the_leaving_atom": 91}, {"atoms": "Si2–F8", "group": "F", "length_ang": 1.727, "bond_order": 0.47, "charge": -0.63, "hydrogen_bonds_accepted": 0, "angle_from_the_leaving_atom": 90}, {"atoms": "Si2–O11", "group": "OH", "length_ang": 1.764, "bond_order": 0.57, "charge": -0.9, "hydrogen_bonds_accepted": 1, "angle_from_the_leaving_atom": 179}]}, {"point": "saddle 4", "what": "Between the two ends of its descents, H27 moves from O11 to N5.", "unstable_mode_per_cm": "353i", "that_mode_mostly_changes": ["O11–H27", "N5–H27"], "free_energy_at_25_C_kJ_per_mol": {"ωB97M-V": 5.6, "PBE0-D3(BJ)": 5.7, "r²SCAN-D4": -5.9, "LC-ωPBE-D3(BJ)": -0.7, "ωB97M-V in C-PCM": 11.9}, "energy_without_thermal_terms_by_ωB97M-V_kJ_per_mol": -74.3, "note": "By ωB97M-V, with the thermal terms, it lies under a neighbouring minimum, and so is no barrier from that side.", "centre": "Si2", "centre's_charge": 1.79, "centre's_neighbours": [{"atoms": "Si2–N5", "group": "NH(Si)(Si), which leaves", "length_ang": 1.95, "bond_order": 0.47, "charge": -1.17, "hydrogen_bonds_accepted": 0}, {"atoms": "Si2–N1", "group": "NH₃", "length_ang": 1.954, "bond_order": 0.46, "charge": -0.77, "hydrogen_bonds_accepted": 0, "angle_from_the_leaving_atom": 89}, {"atoms": "Si2–N3", "group": "NH₃", "length_ang": 1.987, "bond_order": 0.44, "charge": -0.76, "hydrogen_bonds_accepted": 0, "angle_from_the_leaving_atom": 90}, {"atoms": "Si2–O4", "group": "OH", "length_ang": 1.735, "bond_order": 0.59, "charge": -0.92, "hydrogen_bonds_accepted": 0, "angle_from_the_leaving_atom": 91}, {"atoms": "Si2–F8", "group": "F", "length_ang": 1.712, "bond_order": 0.5, "charge": -0.65, "hydrogen_bonds_accepted": 0, "angle_from_the_leaving_atom": 174}, {"atoms": "Si2–O9", "group": "OH", "length_ang": 1.723, "bond_order": 0.62, "charge": -0.93, "hydrogen_bonds_accepted": 0, "angle_from_the_leaving_atom": 89}], "other_changing_bonds": [{"atoms": "N5–H27", "length_ang": 1.17, "bond_order": 0.56}, {"atoms": "O11–H27", "length_ang": 1.391, "bond_order": 0.29}]}, {"point": "intermediate 4", "what": "an adduct", "molecules": "Si₃H₁₅N₃O₂F⁺ + OH⁻ + H₂O", "free_energy_at_25_C_kJ_per_mol": {"ωB97M-V": 6.0, "PBE0-D3(BJ)": 8.2, "r²SCAN-D4": -4.6, "LC-ωPBE-D3(BJ)": 1.4, "ωB97M-V in C-PCM": 14.9}, "energy_without_thermal_terms_by_ωB97M-V_kJ_per_mol": -78.6, "centre": "Si2", "centre's_charge": 1.8, "centre's_neighbours": [{"atoms": "Si2–N5", "group": "NH(Si)(Si), which leaves", "length_ang": 1.969, "bond_order": 0.46, "charge": -1.13, "hydrogen_bonds_accepted": 0}, {"atoms": "Si2–N1", "group": "NH₃", "length_ang": 1.975, "bond_order": 0.44, "charge": -0.75, "hydrogen_bonds_accepted": 0, "angle_from_the_leaving_atom": 178}, {"atoms": "Si2–N3", "group": "NH₃", "length_ang": 1.921, "bond_order": 0.48, "charge": -0.78, "hydrogen_bonds_accepted": 0, "angle_from_the_leaving_atom": 90}, {"atoms": "Si2–O4", "group": "OH", "length_ang": 1.732, "bond_order": 0.6, "charge": -0.9, "hydrogen_bonds_accepted": 1, "angle_from_the_leaving_atom": 92}, {"atoms": "Si2–F8", "group": "F", "length_ang": 1.704, "bond_order": 0.5, "charge": -0.63, "hydrogen_bonds_accepted": 0, "angle_from_the_leaving_atom": 91}, {"atoms": "Si2–O11", "group": "OH", "length_ang": 1.735, "bond_order": 0.59, "charge": -0.92, "hydrogen_bonds_accepted": 0, "angle_from_the_leaving_atom": 90}]}, {"point": "saddle 5", "what": "Between the two ends of its descents, H24 moves from N3 to O9.", "unstable_mode_per_cm": "1010i", "that_mode_mostly_changes": ["O9–H24", "N3–H24"], "free_energy_at_25_C_kJ_per_mol": {"ωB97M-V": 9.4, "PBE0-D3(BJ)": 11.4, "r²SCAN-D4": -3.0, "LC-ωPBE-D3(BJ)": 5.2, "ωB97M-V in C-PCM": 16.9}, "energy_without_thermal_terms_by_ωB97M-V_kJ_per_mol": -68.0, "centre": "Si2", "centre's_charge": 1.79, "centre's_neighbours": [{"atoms": "Si2–N5", "group": "NH(Si)(Si), which leaves", "length_ang": 2.031, "bond_order": 0.4, "charge": -1.1, "hydrogen_bonds_accepted": 0}, {"atoms": "Si2–N1", "group": "NH₃", "length_ang": 1.968, "bond_order": 0.44, "charge": -0.75, "hydrogen_bonds_accepted": 0, "angle_from_the_leaving_atom": 177}, {"atoms": "Si2–N3", "group": "NH₃", "length_ang": 1.855, "bond_order": 0.57, "charge": -0.88, "hydrogen_bonds_accepted": 0, "angle_from_the_leaving_atom": 90}, {"atoms": "Si2–O4", "group": "OH", "length_ang": 1.739, "bond_order": 0.59, "charge": -0.9, "hydrogen_bonds_accepted": 1, "angle_from_the_leaving_atom": 91}, {"atoms": "Si2–F8", "group": "F", "length_ang": 1.721, "bond_order": 0.49, "charge": -0.63, "hydrogen_bonds_accepted": 0, "angle_from_the_leaving_atom": 88}, {"atoms": "Si2–O11", "group": "OH", "length_ang": 1.737, "bond_order": 0.59, "charge": -0.92, "hydrogen_bonds_accepted": 0, "angle_from_the_leaving_atom": 89}], "other_changing_bonds": [{"atoms": "N3–H24", "length_ang": 1.268, "bond_order": 0.46}, {"atoms": "O9–H24", "length_ang": 1.246, "bond_order": 0.41}]}, {"point": "intermediate 5", "what": "an adduct", "molecules": "Si₃H₁₄N₃O₂F + 2 H₂O", "free_energy_at_25_C_kJ_per_mol": {"ωB97M-V": -3.3, "PBE0-D3(BJ)": 6.9, "r²SCAN-D4": -5.1, "LC-ωPBE-D3(BJ)": -1.8, "ωB97M-V in C-PCM": 5.7}, "energy_without_thermal_terms_by_ωB97M-V_kJ_per_mol": -88.7, "centre": "Si2", "centre's_charge": 1.79, "centre's_neighbours": [{"atoms": "Si2–N5", "group": "NH(Si)(Si), which leaves", "length_ang": 2.087, "bond_order": 0.36, "charge": -1.08, "hydrogen_bonds_accepted": 0}, {"atoms": "Si2–N1", "group": "NH₃", "length_ang": 1.97, "bond_order": 0.43, "charge": -0.75, "hydrogen_bonds_accepted": 0, "angle_from_the_leaving_atom": 173}, {"atoms": "Si2–N3", "group": "NH₂", "length_ang": 1.801, "bond_order": 0.65, "charge": -1.0, "hydrogen_bonds_accepted": 1, "angle_from_the_leaving_atom": 92}, {"atoms": "Si2–O4", "group": "OH", "length_ang": 1.745, "bond_order": 0.59, "charge": -0.9, "hydrogen_bonds_accepted": 1, "angle_from_the_leaving_atom": 90}, {"atoms": "Si2–F8", "group": "F", "length_ang": 1.74, "bond_order": 0.47, "charge": -0.63, "hydrogen_bonds_accepted": 0, "angle_from_the_leaving_atom": 86}, {"atoms": "Si2–O11", "group": "OH", "length_ang": 1.739, "bond_order": 0.59, "charge": -0.92, "hydrogen_bonds_accepted": 0, "angle_from_the_leaving_atom": 88}]}, {"point": "saddle 6", "what": "Between the two ends of its descents, Si2–N5 breaks.", "unstable_mode_per_cm": "92i", "that_mode_mostly_changes": ["Si2–N5"], "free_energy_at_25_C_kJ_per_mol": {"ωB97M-V": 0.5, "PBE0-D3(BJ)": 12.2, "r²SCAN-D4": -1.8, "LC-ωPBE-D3(BJ)": 5.9, "ωB97M-V in C-PCM": 9.4}, "energy_without_thermal_terms_by_ωB97M-V_kJ_per_mol": -82.8, "centre": "Si2", "centre's_charge": 1.82, "centre's_neighbours": [{"atoms": "Si2–N5", "group": "NH(Si)(Si), which leaves", "length_ang": 2.533, "bond_order": 0.16, "charge": -1.13, "hydrogen_bonds_accepted": 0}, {"atoms": "Si2–N1", "group": "NH₃", "length_ang": 1.922, "bond_order": 0.46, "charge": -0.76, "hydrogen_bonds_accepted": 0, "angle_from_the_leaving_atom": 173}, {"atoms": "Si2–N3", "group": "NH₂", "length_ang": 1.781, "bond_order": 0.68, "charge": -1.0, "hydrogen_bonds_accepted": 1, "angle_from_the_leaving_atom": 89}, {"atoms": "Si2–O4", "group": "OH", "length_ang": 1.723, "bond_order": 0.63, "charge": -0.89, "hydrogen_bonds_accepted": 1, "angle_from_the_leaving_atom": 84}, {"atoms": "Si2–F8", "group": "F", "length_ang": 1.722, "bond_order": 0.5, "charge": -0.63, "hydrogen_bonds_accepted": 0, "angle_from_the_leaving_atom": 82}, {"atoms": "Si2–O11", "group": "OH", "length_ang": 1.711, "bond_order": 0.65, "charge": -0.92, "hydrogen_bonds_accepted": 0, "angle_from_the_leaving_atom": 84}]}, {"point": "the products' complex", "molecules": "SiH₇N₂O₂F + Si₂H₇N + 2 H₂O", "free_energy_at_25_C_kJ_per_mol": {"ωB97M-V": -67.6, "PBE0-D3(BJ)": -62.3, "r²SCAN-D4": -73.5, "LC-ωPBE-D3(BJ)": -64.3, "ωB97M-V in C-PCM": -59.0}, "energy_without_thermal_terms_by_ωB97M-V_kJ_per_mol": -142.8, "centre": "Si2", "centre's_charge": 1.86, "centre's_neighbours": [{"atoms": "Si2–N5", "group": "NH(Si)(Si), which leaves", "length_ang": 3.955, "bond_order": 0, "charge": -1.17, "hydrogen_bonds_accepted": 1}, {"atoms": "Si2–N1", "group": "NH₂", "length_ang": 1.742, "bond_order": 0.75, "charge": -1.02, "hydrogen_bonds_accepted": 1}, {"atoms": "Si2–N3", "group": "NH₃", "length_ang": 1.981, "bond_order": 0.41, "charge": -0.77, "hydrogen_bonds_accepted": 0}, {"atoms": "Si2–O4", "group": "OH", "length_ang": 1.672, "bond_order": 0.7, "charge": -0.9, "hydrogen_bonds_accepted": 1}, {"atoms": "Si2–F8", "group": "F", "length_ang": 1.708, "bond_order": 0.51, "charge": -0.64, "hydrogen_bonds_accepted": 0}, {"atoms": "Si2–O9", "group": "OH", "length_ang": 1.676, "bond_order": 0.7, "charge": -0.92, "hydrogen_bonds_accepted": 0}]}], "another_path": {"mechanism": "associative: the centre takes a new group, and the bond breaks afterwards", "points": ["the reactants' complex", "saddle 1", "intermediate 1", "saddle 2", "intermediate 2", "saddle 3", "intermediate 3", "saddle 4", "intermediate 4", {"point": "saddle 7", "what": "Between the two ends of its descents, Si2–N5 breaks and H13 moves from N1 to O11.", "unstable_mode_per_cm": "102i", "that_mode_mostly_changes": ["Si2–N5"], "free_energy_at_25_C_kJ_per_mol": {"ωB97M-V": 21.3, "PBE0-D3(BJ)": 25.1, "r²SCAN-D4": 12.3, "LC-ωPBE-D3(BJ)": 22.0, "ωB97M-V in C-PCM": 31.4}, "energy_without_thermal_terms_by_ωB97M-V_kJ_per_mol": -60.5, "centre": "Si2", "centre's_charge": 1.84, "centre's_neighbours": [{"atoms": "Si2–N5", "group": "NH(Si)(Si), which leaves", "length_ang": 2.553, "bond_order": 0.16, "charge": -1.14, "hydrogen_bonds_accepted": 0}, {"atoms": "Si2–N1", "group": "NH₃", "length_ang": 1.872, "bond_order": 0.53, "charge": -0.8, "hydrogen_bonds_accepted": 0, "angle_from_the_leaving_atom": 178}, {"atoms": "Si2–N3", "group": "NH₃", "length_ang": 1.903, "bond_order": 0.51, "charge": -0.79, "hydrogen_bonds_accepted": 0, "angle_from_the_leaving_atom": 86}, {"atoms": "Si2–O4", "group": "OH", "length_ang": 1.702, "bond_order": 0.66, "charge": -0.89, "hydrogen_bonds_accepted": 1, "angle_from_the_leaving_atom": 81}, {"atoms": "Si2–F8", "group": "F", "length_ang": 1.689, "bond_order": 0.53, "charge": -0.61, "hydrogen_bonds_accepted": 0, "angle_from_the_leaving_atom": 85}, {"atoms": "Si2–O9", "group": "OH", "length_ang": 1.694, "bond_order": 0.67, "charge": -0.91, "hydrogen_bonds_accepted": 0, "angle_from_the_leaving_atom": 83}], "other_changing_bonds": [{"atoms": "N1–H13", "length_ang": 1.073, "bond_order": 0.71}]}, "the products' complex"]}, "other_minima": [{"point": "intermediate 6", "what": "an adduct", "molecules": "Si₃H₁₄N₃O₂⁺ + F⁻ + 2 H₂O", "free_energy_at_25_C_kJ_per_mol": {"ωB97M-V": -38.0, "PBE0-D3(BJ)": -41.0, "r²SCAN-D4": -47.2, "LC-ωPBE-D3(BJ)": -44.1, "ωB97M-V in C-PCM": -32.8}, "energy_without_thermal_terms_by_ωB97M-V_kJ_per_mol": -116.3, "centre": "Si2", "centre's_charge": 1.79, "centre's_neighbours": [{"atoms": "Si2–N5", "group": "N(Si)(Si), which leaves", "length_ang": 1.758, "bond_order": 0.66, "charge": -1.35, "hydrogen_bonds_accepted": 0}, {"atoms": "Si2–N1", "group": "NH₃", "length_ang": 1.975, "bond_order": 0.42, "charge": -0.75, "hydrogen_bonds_accepted": 0, "angle_from_the_leaving_atom": 91}, {"atoms": "Si2–N3", "group": "NH₃", "length_ang": 2.001, "bond_order": 0.43, "charge": -0.76, "hydrogen_bonds_accepted": 0, "angle_from_the_leaving_atom": 91}, {"atoms": "Si2–O4", "group": "OH", "length_ang": 1.647, "bond_order": 0.77, "charge": -0.92, "hydrogen_bonds_accepted": 0, "angle_from_the_leaving_atom": 117}, {"atoms": "Si2–O9", "group": "OH", "length_ang": 1.644, "bond_order": 0.78, "charge": -0.94, "hydrogen_bonds_accepted": 0, "angle_from_the_leaving_atom": 118}]}], "net_reaction": {"about": "That bond's reaction with the neutral reagent, between separate molecules in the continuum with no explicit water, each at 1 mol/L but for water, which is pure. Against eight measured equilibria, ωB97M-V's net reactions are 28 kJ/mol (109%) too favourable for the four in which HF replaces a borate's OH, and 6 (47%) off on average for the rest. Against the NBS tables (Wagman et al., J. Phys. Chem. Ref. Data 11, Suppl. 2, 1982), ωB97M-V in SMD hydrates a lone HF 14 kJ/mol (43%) too weakly, and a water 4 kJ/mol (16%) too strongly, which by itself makes the side with HF too high.", "smiles": "F + N[Si](N)(O)N([SiH3])[SiH3] >> N[Si](N)(O)F + [SiH3]N[SiH3]", "free_energy_at_25_C_kJ_per_mol": {"ωB97M-V": -82.5, "PBE0-D3(BJ)": -77.9, "r²SCAN-D4": -87.3, "LC-ωPBE-D3(BJ)": -76.1, "CCSD(T)": -81.9, "ωB97M-V in C-PCM": -81.8}, "energy_without_thermal_terms_by_ωB97M-V_kJ_per_mol": -68.6}, "other_saddles_or_held_points": {"about": "These are the structures' own B3LYP-D4 energies, with no thermal terms, above the reactants' complex. None is on the paths above.", "list": [{"between": ["intermediate 6", "intermediate 3"], "is_a_saddle": true, "energy_kJ_per_mol": 13.5, "changing_bonds_ang": ["Si–F 2.57"]}, {"between": ["the products' complex", "intermediate 3"], "is_a_saddle": true, "energy_kJ_per_mol": 41.7, "changing_bonds_ang": ["Si–N 2.53"]}]}, "starts_in_the_search": 9293, "doubts": ["Some of these results are doubtful; see the notes after them."], "series": ["Si–N(SiH₃)₂, with NH₂ or OH on the centre, in which what changes is the number of OH groups on the centre", "Si(NH₂)₂(OH)–N(SiH₃)₂ with each etchant"], "structures_ang": {"the separate cluster": ["N 1.987 1.061 -0.650", "Si 0.442 0.920 0.064", "N -0.591 1.899 -0.873", "O 0.625 1.279 1.675", "N -0.298 -0.651 0.162", "Si -0.706 -1.479 -1.315", "Si -0.677 -1.384 1.695", "H 2.804 0.683 -0.176", "H 2.095 1.005 -1.660", "H -1.601 1.843 -0.770", "H -0.300 2.818 -1.198", "H 1.101 2.090 1.905", "H -0.417 -2.929 -1.187", "H 0.102 -0.922 -2.426", "H -2.144 -1.333 -1.663", "H 0.535 -1.674 2.501", "H -1.361 -2.672 1.405", "H -1.596 -0.552 2.509"], "the reactants' complex": ["N -0.261 0.369 -1.242", "Si 1.016 0.202 0.051", "N 2.303 1.140 -0.513", "O 0.285 0.672 1.411", "N 1.489 -1.443 0.150", "Si 1.060 -2.367 1.576", "Si 2.438 -2.156 -1.138", "F -2.152 0.451 1.836", "O -2.899 2.741 0.866", "O -2.505 -1.073 -0.245", "O -1.216 3.009 -1.254", "H 0.062 0.081 -2.173", "H -1.103 -0.210 -1.008", "H 2.167 2.102 -0.819", "H 3.244 0.999 -0.150", "H -0.716 0.568 1.601", "H 1.588 -3.739 1.388", "H 1.662 -1.790 2.802", "H -0.411 -2.430 1.752", "H 2.153 -3.607 -1.210", "H 2.062 -1.513 -2.421", "H 3.895 -1.968 -0.922", "H -0.595 1.364 -1.320", "H -2.666 1.852 1.255", "H -3.827 2.669 0.597", "H -2.454 -0.553 0.603", "H -2.248 -1.975 -0.002", "H -0.532 3.643 -0.990", "H -1.839 2.964 -0.481"], "saddle 1": ["N -2.485 -1.025 -1.382", "Si -1.150 -0.355 -0.254", "N -1.811 1.166 0.044", "O -1.175 -1.605 0.783", "N 0.243 -0.342 -1.249", "Si 0.608 1.122 -2.133", "Si 1.276 -1.751 -1.269", "F 0.564 0.663 1.516", "O 2.995 0.814 0.529", "O -0.101 3.095 2.129", "O 0.357 -1.404 2.969", "H -2.258 -1.970 -1.715", "H -2.624 -0.446 -2.219", "H -1.369 1.829 0.676", "H -2.810 1.335 -0.054", "H -0.618 -1.615 1.609", "H 0.884 2.273 -1.243", "H -0.531 1.484 -3.015", "H 1.800 0.867 -2.975", "H 2.362 -1.530 -2.251", "H 0.493 -2.946 -1.677", "H 1.871 -2.032 0.058", "H -3.401 -1.097 -0.919", "H 3.427 -0.010 0.795", "H 2.067 0.734 0.873", "H -0.544 3.066 2.989", "H 0.193 2.159 1.960", "H 0.578 -0.539 2.516", "H 1.161 -1.942 2.909"], "intermediate 1": ["N 0.344 0.858 0.768", "Si 0.234 -0.529 -0.669", "N 1.461 -1.401 0.178", "O -1.418 -0.506 -0.333", "N 0.702 0.651 -1.893", "Si -0.532 1.602 -2.650", "Si 2.379 0.745 -2.320", "F 0.019 -1.842 -1.751", "O 0.022 -2.714 2.371", "O -2.943 0.418 1.750", "O -0.842 -0.235 3.359", "H -0.293 1.636 0.580", "H 1.280 1.267 0.838", "H 1.906 -2.187 -0.290", "H 2.111 -0.941 0.811", "H -1.922 -1.158 -0.841", "H 0.088 2.499 -3.655", "H -1.547 0.757 -3.333", "H -1.256 2.438 -1.655", "H 2.556 1.762 -3.384", "H 3.214 1.135 -1.152", "H 2.902 -0.555 -2.816", "H 0.099 0.504 1.705", "H 0.514 -2.350 1.600", "H -0.313 -1.908 2.820", "H -3.729 -0.146 1.807", "H -2.447 0.090 0.961", "H -1.697 0.011 2.928", "H -0.892 0.097 4.268"], "saddle 2": ["N 1.844 1.644 -0.297", "Si 0.283 0.428 -0.016", "N -1.223 -0.639 -0.135", "O 1.334 -0.766 -0.455", "N 0.220 0.825 1.691", "Si -0.737 2.173 2.225", "Si 1.083 -0.212 2.787", "F -0.501 1.551 -0.958", "O -1.453 -1.745 -2.381", "O 0.527 -3.193 -1.390", "O -0.829 0.487 -3.761", "H 1.650 2.614 -0.030", "H 2.658 1.344 0.247", "H -1.191 -1.410 0.538", "H -2.077 -0.119 0.083", "H 1.006 -1.670 -0.692", "H -0.231 3.448 1.651", "H -2.152 2.027 1.792", "H -0.687 2.256 3.702", "H 0.665 -1.629 2.620", "H 0.801 0.214 4.178", "H 2.550 -0.150 2.555", "H 2.143 1.665 -1.277", "H -1.397 -1.191 -1.285", "H -2.348 -2.098 -2.487", "H 0.177 -3.814 -0.733", "H -0.279 -2.798 -1.835", "H -0.743 1.119 -3.030", "H -1.090 -0.361 -3.306"], "intermediate 2": ["N 1.526 2.007 -0.188", "Si 0.255 0.524 0.025", "N -1.090 -0.845 -0.071", "O 1.442 -0.456 -0.525", "N 0.111 0.767 1.745", "Si 1.184 -0.143 2.776", "Si -1.083 1.868 2.375", "F -0.766 1.457 -0.874", "O -1.129 -2.026 -2.552", "O 0.975 -2.902 -1.424", "O -1.405 0.361 -3.615", "H 1.156 2.907 0.133", "H 2.391 1.840 0.336", "H -0.889 -1.616 0.574", "H -2.013 -0.489 0.196", "H 1.276 -1.402 -0.812", "H 1.036 -1.600 2.531", "H 2.603 0.217 2.521", "H 0.853 0.153 4.188", "H -2.445 1.475 1.930", "H -0.836 3.250 1.887", "H -1.025 1.853 3.854", "H 1.803 2.136 -1.167", "H -1.193 -1.284 -1.036", "H -1.858 -2.647 -2.689", "H 1.645 -3.133 -2.084", "H 0.125 -2.645 -1.957", "H -1.325 0.943 -2.844", "H -1.325 -0.571 -3.229"], "saddle 3": ["N 1.602 1.673 -0.601", "Si 0.158 0.518 -0.052", "N -1.386 -0.599 -0.152", "O 1.186 -0.754 -0.339", "N 0.207 0.821 1.669", "Si -0.676 2.162 2.335", "Si 1.144 -0.271 2.647", "F -0.836 1.746 -0.595", "O -1.288 -1.823 -2.588", "O 0.371 -3.193 -1.200", "O 0.089 0.355 -2.864", "H 1.465 2.653 -0.336", "H 2.501 1.371 -0.214", "H -1.329 -1.369 0.522", "H -2.244 -0.085 0.063", "H 0.859 -1.662 -0.564", "H -0.228 3.455 1.756", "H -2.136 2.039 2.088", "H -0.452 2.206 3.800", "H 0.688 -1.676 2.496", "H 0.980 0.117 4.070", "H 2.592 -0.219 2.320", "H 1.691 1.644 -1.622", "H -1.509 -1.051 -1.105", "H -2.002 -2.147 -3.154", "H -0.117 -3.720 -0.550", "H -0.343 -2.774 -1.805", "H -0.507 1.066 -3.141", "H -0.481 -0.483 -2.884"], "intermediate 3": ["N -0.340 -0.363 -1.616", "Si 0.481 -0.325 0.170", "N 1.412 -0.304 1.914", "O -1.063 -0.048 0.914", "N 0.763 1.480 -0.006", "Si 2.185 2.038 -0.804", "Si -0.392 2.564 0.678", "F 2.007 -0.639 -0.578", "O -2.006 -3.291 -0.504", "O -3.391 -0.827 -0.412", "O 0.246 -2.066 0.330", "H 0.345 -0.153 -2.347", "H -1.085 0.332 -1.705", "H 2.411 -0.115 1.800", "H 1.046 0.424 2.534", "H -2.629 -0.396 0.038", "H 2.162 3.525 -0.869", "H 2.299 1.564 -2.211", "H 3.451 1.675 -0.110", "H -0.553 2.432 2.152", "H -1.744 2.498 0.060", "H 0.085 3.958 0.453", "H -0.753 -1.271 -1.845", "H 1.334 -1.193 2.415", "H -1.809 -3.655 -1.380", "H -1.269 -0.660 1.634", "H -3.052 -1.739 -0.542", "H 1.016 -2.576 0.042", "H -1.155 -2.866 -0.205"], "saddle 4": ["N -0.863 -0.559 1.801", "Si 0.676 -1.055 0.704", "N -0.684 -1.765 -0.559", "O 1.664 -0.402 1.972", "N 0.567 0.690 -0.158", "Si 1.409 1.943 0.808", "Si 1.031 0.765 -1.880", "F 0.613 -2.618 1.401", "O 1.959 -1.462 -0.371", "O -2.691 -0.003 -1.926", "O -1.874 1.413 0.077", "H -0.547 -0.223 2.714", "H -1.480 -1.354 1.985", "H -1.241 -2.486 -0.092", "H -1.363 -1.118 -0.996", "H 2.598 -0.620 1.850", "H 0.746 2.151 2.109", "H 2.867 1.738 0.901", "H 1.215 3.194 0.018", "H 0.539 -0.405 -2.629", "H 0.386 1.979 -2.441", "H 2.496 0.916 -2.016", "H -1.439 0.197 1.375", "H 2.171 -2.405 -0.399", "H -2.470 0.630 -1.164", "H -1.956 2.377 0.089", "H -0.541 1.062 -0.109", "H -3.578 -0.339 -1.731", "H -0.211 -2.241 -1.332"], "intermediate 4": ["N 0.663 -2.865 0.616", "Si 0.507 -0.930 0.250", "N -0.989 -1.294 -0.899", "O -0.640 -0.794 1.542", "N 0.383 0.990 -0.173", "Si 1.298 1.427 -1.655", "Si 0.700 2.125 1.170", "F 1.825 -0.642 1.291", "O -2.089 1.221 -1.030", "O -2.890 0.857 1.463", "O 1.536 -1.155 -1.128", "H 0.637 -3.439 -0.232", "H 1.559 -3.068 1.071", "H -1.663 -1.929 -0.462", "H -0.702 -1.719 -1.784", "H -0.228 -0.668 2.407", "H 0.709 0.793 -2.848", "H 2.749 1.214 -1.510", "H 1.094 2.899 -1.789", "H -0.104 3.344 0.923", "H 2.138 2.481 1.142", "H 0.341 1.556 2.480", "H -0.068 -3.211 1.244", "H -1.519 -0.414 -1.128", "H -2.186 1.914 -1.699", "H -2.725 1.122 0.514", "H -2.142 0.239 1.615", "H 2.474 -1.225 -0.905", "H -0.668 1.172 -0.487"], "saddle 5": ["N 0.648 -2.874 0.605", "Si 0.464 -0.950 0.234", "N -0.974 -1.225 -0.906", "O -0.671 -0.791 1.543", "N 0.388 1.047 -0.124", "Si 1.244 1.487 -1.647", "Si 0.816 2.104 1.260", "F 1.777 -0.650 1.305", "O -2.248 0.918 -1.177", "O -2.772 1.016 1.489", "O 1.554 -1.117 -1.107", "H 0.654 -3.436 -0.251", "H 1.527 -3.076 1.092", "H -1.649 -1.883 -0.511", "H -0.685 -1.610 -1.807", "H -0.247 -0.698 2.406", "H 0.629 0.821 -2.807", "H 2.699 1.287 -1.522", "H 1.018 2.952 -1.795", "H 0.116 3.395 1.060", "H 2.277 2.329 1.210", "H 0.412 1.521 2.549", "H -0.106 -3.234 1.199", "H -1.645 -0.171 -1.125", "H -2.277 1.242 -2.088", "H -2.763 1.149 0.513", "H -2.049 0.356 1.603", "H 2.484 -1.127 -0.846", "H -0.619 1.218 -0.356"], "intermediate 5": ["N 0.660 -2.878 0.654", "Si 0.466 -0.958 0.261", "N -0.865 -1.187 -0.930", "O -0.713 -0.780 1.535", "N 0.455 1.110 -0.017", "Si 1.085 1.554 -1.643", "Si 1.184 2.021 1.347", "F 1.729 -0.668 1.423", "O -2.383 0.992 -1.524", "O -2.858 0.921 1.263", "O 1.663 -1.058 -0.996", "H 0.865 -3.418 -0.191", "H 1.421 -3.062 1.315", "H -1.625 -1.759 -0.561", "H -0.558 -1.623 -1.799", "H -0.317 -0.655 2.408", "H 0.498 0.741 -2.718", "H 2.559 1.515 -1.612", "H 0.676 2.968 -1.857", "H 0.808 3.446 1.162", "H 2.652 1.909 1.272", "H 0.636 1.553 2.633", "H -0.191 -3.273 1.066", "H -1.824 0.156 -1.380", "H -3.086 0.732 -2.136", "H -2.854 1.033 0.288", "H -2.106 0.298 1.413", "H 2.567 -0.977 -0.665", "H -0.545 1.349 -0.014"], "saddle 6": ["N 0.645 -3.015 0.688", "Si 0.463 -1.147 0.274", "N -0.872 -1.267 -0.899", "O -0.677 -0.814 1.522", "N 0.460 1.364 -0.055", "Si 1.086 1.716 -1.662", "Si 1.164 2.145 1.353", "F 1.723 -0.755 1.381", "O -2.367 0.952 -1.540", "O -2.821 0.904 1.248", "O 1.609 -1.135 -0.997", "H 0.875 -3.569 -0.144", "H 1.388 -3.191 1.373", "H -1.688 -1.763 -0.539", "H -0.609 -1.698 -1.785", "H -0.267 -0.625 2.377", "H 0.477 0.859 -2.694", "H 2.557 1.571 -1.626", "H 0.787 3.131 -2.021", "H 0.872 3.604 1.344", "H 2.632 1.977 1.299", "H 0.600 1.582 2.597", "H -0.216 -3.409 1.081", "H -1.798 0.135 -1.374", "H -3.079 0.653 -2.124", "H -2.832 1.017 0.274", "H -2.068 0.282 1.384", "H 2.513 -0.975 -0.698", "H -0.559 1.470 -0.039"], "the products' complex": ["N 0.653 2.255 0.389", "Si 0.858 0.729 1.205", "N 2.801 0.829 0.835", "O 0.881 -0.685 0.313", "N -1.624 -2.004 -0.213", "Si -2.393 -2.141 1.350", "Si -2.224 -1.053 -1.548", "F -0.813 0.615 1.539", "O 1.295 0.623 2.820", "O 1.900 -0.492 -2.286", "O 0.490 1.938 -2.414", "H 1.426 2.919 0.373", "H 0.491 2.032 -1.422", "H 3.258 1.622 1.294", "H 3.005 0.901 -0.167", "H 0.003 -1.116 0.189", "H -3.199 -3.387 1.433", "H -1.386 -2.181 2.436", "H -3.294 -0.978 1.513", "H -2.359 0.353 -1.105", "H -1.253 -1.153 -2.661", "H -3.553 -1.513 -2.036", "H -0.211 2.756 0.596", "H 0.541 0.548 3.423", "H 1.434 0.351 -2.482", "H 1.598 -0.683 -1.372", "H -1.164 -2.869 -0.515", "H -0.439 1.800 -2.652", "H 3.278 -0.015 1.167"], "saddle 7": ["N 0.844 2.267 -0.260", "Si -0.100 0.690 0.096", "N 1.455 -0.404 0.174", "O -0.253 0.167 -1.516", "N -1.415 -1.457 0.517", "Si -1.093 -2.051 2.144", "Si -3.079 -1.191 0.002", "F -1.615 1.435 0.060", "O -0.042 0.746 1.787", "O 2.063 0.422 -3.176", "O 3.233 1.285 -0.953", "H 0.845 2.906 0.541", "H 1.866 2.057 -0.512", "H 1.692 -0.690 1.127", "H 2.291 0.139 -0.211", "H -1.045 0.492 -1.967", "H -1.637 -3.427 2.307", "H 0.364 -2.110 2.384", "H -1.780 -1.171 3.112", "H -3.104 -0.586 -1.346", "H -3.822 -2.479 -0.054", "H -3.734 -0.322 1.003", "H 0.439 2.781 -1.049", "H -0.783 1.220 2.190", "H 2.633 0.758 -2.426", "H 1.202 0.283 -2.732", "H -0.923 -2.026 -0.183", "H 4.128 1.518 -0.669", "H 1.372 -1.254 -0.390"], "intermediate 6": ["N -2.221 -0.126 1.311", "Si -0.470 -0.123 0.399", "N 1.326 -0.035 -0.478", "O -1.038 1.124 -0.515", "N -0.742 -1.744 -0.227", "Si -0.273 -3.102 0.749", "Si -1.445 -1.907 -1.807", "F 2.424 1.266 1.768", "O 0.235 0.014 1.877", "O 2.050 3.472 0.526", "O 0.733 2.751 -1.734", "H -2.295 -0.867 2.015", "H -3.003 -0.257 0.662", "H 1.299 0.204 -1.473", "H 1.802 -0.938 -0.409", "H -0.405 1.690 -1.029", "H -0.947 -3.065 2.073", "H -0.645 -4.355 0.052", "H 1.194 -3.106 0.997", "H -0.638 -1.191 -2.829", "H -2.819 -1.342 -1.850", "H -1.508 -3.343 -2.163", "H -2.390 0.759 1.800", "H 1.140 0.465 1.909", "H 2.229 2.625 1.040", "H 0.303 3.538 -2.102", "H 2.919 3.875 0.382", "H 1.244 3.075 -0.944", "H 1.939 0.641 0.001"]}, "notes_on_the_results": {"doubts": ["Another path's highest level is nearly as low, and its barrier differs by over 10 kJ/mol. Which of the two is taken is uncertain."]}, "run_times": ["search by a learned potential (OrbMol-v2) plus a model of solvation (29 atoms): 881 s on 32 vCPUs (AMD EPYC).", "convergence of saddles, with the descents to their ends, by B3LYP-D4 in C-PCM water, in PySCF, 10 runs (29 atoms): 376 to 1,041 s each on 8 vCPUs (AMD EPYC).", "relaxation of the lowest candidates by B3LYP-D4 in C-PCM water, in PySCF, 11 runs (18 to 29 atoms): 47 to 550 s each on 8 vCPUs (AMD EPYC, Intel Xeon).", "vibrations by B3LYP-D4 in C-PCM water, in PySCF, 15 runs (29 atoms): 410 to 994 s each on 32 vCPUs (AMD EPYC, Intel Xeon).", "search by a learned potential (OrbMol-v2) plus a model of solvation, 2 runs (11 to 18 atoms): 113 to 238 s each on 16 vCPUs (AMD EPYC).", "vibrations by B3LYP-D4 in C-PCM water, in PySCF (18 atoms): 368 s on 16 vCPUs (AMD EPYC).", "relaxation of the lowest candidates by B3LYP-D4 in C-PCM water, in PySCF, 4 runs (2 to 11 atoms): 12 to 117 s each on 4 vCPUs (AMD EPYC).", "vibrations by B3LYP-D4 in C-PCM water, in PySCF, 4 runs (2 to 11 atoms): 7 to 113 s each on 4 vCPUs (AMD EPYC).", "search by a learned potential (OrbMol-v2) plus a model of solvation, 3 runs (2 to 10 atoms): 11 to 133 s each on 4 vCPUs (AMD EPYC).", "def2-TZVPD single points in PySCF, in four functionals in SMD water, and in ωB97M-V also in C-PCM and a vacuum, 20 runs (2 to 29 atoms): 11 to 1,667 s each on 4 vCPUs (AMD EPYC, Intel Xeon)."]}